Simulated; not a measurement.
{"layers_of": "MoCp", "formula": "MoC5H5", "series": "Only the coverage changes.", "abbreviations": {"Cp": "cyclopentadienyl, C5H5"}, "face": "Mo(110)", "about": "Part of a network of reactions for the thermal atomic layer deposition of Mo on itself. The slab was cut from the crystal at rev-vdW-DF2's lattice (a = 3.149 Å), and is 6.7 Å thick, with its lowest 50% of atoms held. In rev-vdW-DF2's tests of this slab with Cl, CO and an adatom, a finer k-mesh than the energies' moved an energy of adsorption by up to 0.03 eV (1.5%), a wider cell (where the site was the same) by 0.02 eV (0.8%), and more held layers by 0.02 eV (0.9%), where the percentages are of those energies' mean size. ", "method": "Plane-wave PAW DFT in our DFT code. rev-vdW-DF2 made the structures and vibrations, from starts that learned potentials proposed, and r²SCAN+rVV10, optB88-vdW and RPBE are single points on those structures. optB88-vdW is close kin to rev-vdW-DF2, so their agreement shows little. RPBE has no dispersion, so it binds large fragments too weakly, to the slab and to each other. A star marks what is adsorbed. Energies are electronic, with no zero-point energy unless they say so. PET-MAD ran with D3 dispersion. The slab is Mo64, with its lowest 32 atoms held, in a cell of 1.12 nm² by 27.5 Å, with a dipole correction. Its k-mesh is 2×2 shifted for structures and 3×3 for energies, which are extrapolated from a Gaussian smearing of 0.2 eV. Each energy had a search for lower electronic states. rev-vdW-DF2's also tested for a magnet, and the other methods have spin only where it found one. Each layer is the lowest that was found with every copy whole and touching the slab, and with no atom of the slab over about 1.8 Å from its site. It has to repeat with the cell, so an order that doesn't fit is missed. Copies may not come within bonding distance, of about 1.25 single bonds, except by metal, Si or B atoms, or as bare P. Nothing here tests a layer against breaking up, or against a compound of the film. The cell holds only a few copies, and some counts can't pack evenly in it. So where the binding jumps, and by how much, depends on the cell as well as on the ligand. ", "known_errors": ["Against 9 binding energies of H, O and small molecules on Ru, Rh and Ir, derived from measurements, the mean absolute error was 0.33 eV (29% of the mean size) in rev-vdW-DF2, 0.49 (43%) in r²SCAN+rVV10, 0.33 (29%) in optB88-vdW and 0.29 (25%) in RPBE. In rev-vdW-DF2, all of them were too strong. RPBE's error is mostly that of NH₃ and two alkanes, which it binds too weakly or not at all. In rev-vdW-DF2, 7 differences between them of over 0.2 eV (0.61 on average) were 25% off, and 100% had the right sign. So rev-vdW-DF2 missed our pass mark (0.2 eV and 25%, with differences under 50% off and 85% right in sign). Trends between faces are barely tested. No measured case had a halogen, a precursor or a large ligand, or was on Mo or a compound.", "Against the 7 densest layers seen in vacuum on Ru and Rh, the mean absolute error was 0.10 of a layer (17% of the mean size) in rev-vdW-DF2, 0.14 (23%) in r²SCAN+rVV10, 0.10 (17%) in optB88-vdW and 0.08 (14%) in RPBE. Ours end where one more molecule binds by under 30 kT, partly at assumed temperatures, and Cl's and Br's were 56% and 31% too dense in rev-vdW-DF2, though slow sticking may limit the measured ones. Against 2 measured falls of binding with coverage on Ru, the mean absolute error was 0.18 eV (41% of the mean size) in rev-vdW-DF2, 0.15 (34%) in r²SCAN+rVV10, 0.18 (40%) in optB88-vdW and 0.07 (16%) in RPBE. So rev-vdW-DF2 met our pass mark (20% in the layers, and 0.2 eV and 50% in the falls). No measured case was of a large ligand, or on Mo or a compound.", "For 42 random fragments and faces, a search twice as long from another seed differed by 0.010 eV a copy on average over 216 counts (4% of their mean change with coverage), and 0.24 at worst, where no atom of the slab had moved by over 0.8 Å. Where one had, it was 0.037 eV a copy on average over 69 counts (11% of their mean change with coverage), and 0.23 at worst.", "In 54 random cases with no spin in the narrower cells, VASP's r²SCAN+rVV10 gave the changes in a copy's mean energy with coverage within 0.011 eV of this program's on average (2.4% of their mean size), and 0.05 eV at worst."], "search": "At each count the learned potential PET-MAD began 80 to 96 relaxations, of ordered and random arrangements and of changes to the lowest. Another learned potential also ranked the lowest, with short anneals. DFT relaxed up to 5 of each count, and a lower one may exist.", "reaction": "Mo(solid) + 5 CH4(g) → Mo(Cp)* + 7.5 H2(g)", "how_to_read": "A further copy's energy is the mean for those added since the row before. Structures have z from the clean slab's highest atom, and leave out H. Distances between copies leave out H.", "clean_face_in_rev-vdW-DF2": {"sides_Å": [[10.91, 0.0], [-3.64, 10.28]], "repeats_of_its_smallest_cell": 16, "work_function_eV": 4.84, "highest_atoms_Å": "Mo 0.00 0.00 -2.14; Mo -0.91 2.57 -2.14; Mo -1.82 5.14 -2.14; Mo -2.73 7.71 -2.14; Mo 2.73 0.00 -2.14; Mo 1.82 2.57 -2.14; Mo 0.91 5.14 -2.14; Mo 0.00 7.71 -2.14; Mo 5.45 0.00 -2.14; Mo 4.54 2.57 -2.14; Mo 3.64 5.14 -2.14; Mo 2.73 7.71 -2.14; Mo 8.18 0.00 -2.14; Mo 7.27 2.57 -2.14; Mo 6.36 5.14 -2.14; Mo 5.45 7.71 -2.14; Mo 0.91 1.28 0.00; Mo 0.00 3.86 0.00; Mo -0.91 6.43 0.00; Mo -1.82 9.00 0.00; Mo 3.64 1.29 0.00; Mo 2.73 3.86 0.00; Mo 1.82 6.43 0.00; Mo 0.91 9.00 0.00; Mo 6.36 1.29 0.00; Mo 5.45 3.86 0.00; Mo 4.54 6.43 0.00; Mo 3.64 9.00 0.00; Mo 9.09 1.29 0.00; Mo 8.18 3.86 0.00; Mo 7.27 6.43 0.00; Mo 6.36 9.00 0.00"}, "layers": [{"copies": 1, "per_nm²": 0.9, "each_further_copy_eV": {"r²SCAN+rVV10": 5.57, "optB88-vdW": 4.89, "RPBE": 6.12, "signs": "agree"}, "in_rev-vdW-DF2": {"copies_by_their_bonds": {"Mo to 4 Mo": 1}, "bonds_to_the_slab_Å": {"Mo–Mo": "2.45 to 2.85"}, "mean_bader_charge_e": 0.05, "work_function_eV": 4.47, "largest_move_of_a_slab_atom_Å": 0.09, "structure_Å": "Mo 9.12 5.20 1.85; C 8.98 3.65 3.72; C 10.03 4.58 3.96; C 9.46 5.88 4.07; C 8.04 5.76 3.89; C 7.76 4.38 3.68"}}, {"copies": 2, "per_nm²": 1.8, "each_further_copy_eV": {"rev-vdW-DF2": 3.92, "r²SCAN+rVV10": 4.45, "optB88-vdW": 3.95, "RPBE": 5.8, "range": "1.88 eV, 42% of their mean size (0.53 eV without RPBE)", "signs": "agree"}, "mean_of_all_copies_eV": {"rev-vdW-DF2": 4.46, "r²SCAN+rVV10": 5.01, "optB88-vdW": 4.42, "RPBE": 5.96}, "in_rev-vdW-DF2": {"copies_by_their_bonds": {"C to 1 Mo (×2); C to 3 Mo; H to 1 Mo; Mo to 4 Mo": 1, "Mo to 4 Mo": 1}, "bonds_to_the_slab_Å": {"C–Mo": "2.27 to 2.56", "H–Mo": "2.08", "Mo–Mo": "2.44 to 3.04"}, "to_the_nearest_other_copy_Å": "2.63", "contacts_of_bonding_length_between_copies": {"Mo–Mo": 1}, "mean_bader_charge_e": -0.36, "work_function_eV": 3.9, "largest_move_of_a_slab_atom_Å": 0.18, "structure_Å": "Mo 9.11 5.18 1.94; C 8.67 8.83 2.36; C 9.32 7.91 3.23; C 8.53 6.76 3.42; C 7.36 6.83 2.53; C 7.41 8.20 1.89; Mo 10.00 2.72 2.02; C 8.80 1.62 3.79; C 10.14 1.15 3.85; C 11.00 2.25 4.13; C 10.18 3.41 4.29; C 8.82 3.03 4.07"}}, {"copies": 3, "per_nm²": 2.7, "each_further_copy_eV": {"rev-vdW-DF2": 4.18, "r²SCAN+rVV10": 4.72, "optB88-vdW": 4.23, "RPBE": 6.22, "range": "2.04 eV, 42% of their mean size (0.54 eV without RPBE)", "signs": "agree"}, "mean_of_all_copies_eV": {"rev-vdW-DF2": 4.37, "r²SCAN+rVV10": 4.92, "optB88-vdW": 4.36, "RPBE": 6.05}, "in_rev-vdW-DF2": {"copies_by_their_bonds": {"C to 1 Mo (×2); C to 3 Mo; H to 1 Mo; Mo to 4 Mo": 2, "Mo to 4 Mo": 1}, "bonds_to_the_slab_Å": {"C–Mo": "2.29 to 2.58", "H–Mo": "2.09", "Mo–Mo": "2.48 to 3.17"}, "to_the_nearest_other_copy_Å": "2.65", "contacts_of_bonding_length_between_copies": {"Mo–Mo": 3}, "mean_bader_charge_e": -0.51, "work_function_eV": 3.49, "largest_move_of_a_slab_atom_Å": 0.18, "structure_Å": "Mo 9.03 5.16 1.96; C 8.68 8.83 2.36; C 9.34 7.92 3.21; C 8.54 6.76 3.41; C 7.36 6.84 2.54; C 7.41 8.21 1.89; Mo 9.87 2.65 2.15; C 9.18 1.68 4.24; C 10.53 1.29 4.00; C 11.35 2.47 4.01; C 10.50 3.59 4.27; C 9.16 3.10 4.42; Mo 7.22 2.61 1.96; C 5.09 3.62 2.54; C 5.55 2.52 3.41; C 4.70 1.39 3.20; C 3.62 1.73 2.36; C 3.81 3.13 1.90"}}, {"copies": 4, "per_nm²": 3.6, "each_further_copy_eV": {"rev-vdW-DF2": 4.94, "r²SCAN+rVV10": 5.51, "optB88-vdW": 4.77, "RPBE": 6.7, "range": "1.93 eV, 35% of their mean size (0.74 eV without RPBE)", "signs": "agree"}, "mean_of_all_copies_eV": {"rev-vdW-DF2": 4.51, "r²SCAN+rVV10": 5.06, "optB88-vdW": 4.46, "RPBE": 6.21}, "in_rev-vdW-DF2": {"copies_by_their_bonds": {"C to 1 Mo (×2); C to 3 Mo; H to 1 Mo; Mo to 4 Mo": 2, "Mo to 4 Mo": 2}, "bonds_to_the_slab_Å": {"C–Mo": "2.31 to 2.56", "H–Mo": "2.09", "Mo–Mo": "2.46 to 3.07"}, "to_the_nearest_other_copy_Å": "2.60 to 2.64", "contacts_of_bonding_length_between_copies": {"Mo–Mo": 2}, "mean_bader_charge_e": -0.41, "work_function_eV": 3.67, "largest_move_of_a_slab_atom_Å": 0.16, "structure_Å": "Mo 4.53 10.29 1.96; C 0.97 9.43 2.39; C 2.03 9.15 3.29; C 2.85 10.29 3.46; C 2.39 11.33 2.53; C 1.12 10.82 1.90; Mo 6.35 5.15 1.97; C 2.82 4.27 2.39; C 3.88 4.02 3.30; C 4.67 5.19 3.47; C 4.20 6.21 2.53; C 2.94 5.67 1.90; Mo 7.16 10.35 2.05; C 7.79 11.11 4.25; C 6.56 10.37 4.38; C 6.83 9.02 4.00; C 8.20 8.92 3.64; C 8.80 10.21 3.82; Mo -1.96 5.18 2.06; C -0.56 4.52 3.88; C -1.18 5.74 4.26; C -2.59 5.51 4.37; C -2.83 4.15 4.03; C -1.58 3.53 3.72"}}, {"copies": 5, "per_nm²": 4.5, "each_further_copy_eV": {"rev-vdW-DF2": 6.49, "r²SCAN+rVV10": 7.18, "optB88-vdW": 6.52, "RPBE": 8.69, "range": "2.20 eV, 30% of their mean size (0.69 eV without RPBE)", "signs": "agree"}, "mean_of_all_copies_eV": {"rev-vdW-DF2": 4.91, "r²SCAN+rVV10": 5.49, "optB88-vdW": 4.87, "RPBE": 6.71}, "in_rev-vdW-DF2": {"copies_by_their_bonds": {"C to 1 Mo; H to 1 Mo; Mo to 4 Mo": 4, "Mo to 4 Mo": 1}, "bonds_to_the_slab_Å": {"C–Mo": "2.29 to 2.55", "H–Mo": "1.97 to 2.08", "Mo–Mo": "2.51 to 3.24"}, "to_the_nearest_other_copy_Å": "2.41 to 2.75", "contacts_of_bonding_length_between_copies": {"Mo–Mo": 7, "C–Mo": 1}, "mean_bader_charge_e": -0.2, "work_function_eV": 3.29, "largest_move_of_a_slab_atom_Å": 0.16, "structure_Å": "Mo 8.41 7.89 2.25; C 6.53 7.18 3.44; C 7.43 7.33 4.53; C 8.50 6.43 4.35; C 8.30 5.72 3.15; C 7.07 6.18 2.56; Mo 4.34 2.45 2.26; C 6.00 3.52 3.66; C 5.58 2.36 4.36; C 4.20 2.50 4.67; C 3.75 3.73 4.15; C 4.86 4.37 3.53; Mo -0.71 10.22 2.25; C 0.61 9.80 4.47; C 1.39 9.83 3.28; C 0.89 8.80 2.40; C -0.26 8.17 3.08; C -0.38 8.83 4.36; Mo 1.82 2.67 2.10; C 1.42 5.95 4.79; C 2.23 6.43 3.72; C 1.88 5.76 2.55; C 0.91 4.72 2.91; C 0.60 4.93 4.30; Mo 7.22 10.37 2.20; C 6.78 11.40 4.40; C 6.02 10.21 4.33; C 5.12 10.29 3.24; C 5.33 11.57 2.59; C 6.33 12.26 3.35"}}], "denser_layers": "With 6 copies DFT's relaxations left no such layer: a copy broke up (2 starts). So the last row is where the search ended, and a real layer may saturate before or after it.", "unevenness": "In rev-vdW-DF2 these counts lie above patches of a thinner and a denser layer: 2 (0.18 eV a cell). Either the copies gather into islands, or the cell or the search missed a lower arrangement.", "whether_the_methods_agree_on_further_copies": {"margin_eV": 0.05, "on_each_member's_sign": {"agree": 5, "disagree": 0}, "on_each_pair's_order": {"agree": 8, "disagree": 2}}, "run_times": ["a search for a fragment's layers with the learned potential PET-MAD (141 atoms): 3,064 s on 16 vCPUs (AMD EPYC).", "anneals by molecular dynamics, and relaxations with a learned potential, and not DFT, 6 runs (75 to 130 atoms): 108 to 124 s each on one shared H100.", "relaxations with a learned potential, and not DFT, 6 runs (75 to 130 atoms): 2 to 4 s each on one shared H100.", "rev-vdW-DF2 relaxation of a slab in our DFT code, 25 runs (64 to 130 atoms): 29 to 1,005 s each on 16 vCPUs (AMD EPYC, Intel Xeon).", "rev-vdW-DF2 single point on a slab in our DFT code, with a search for lower electronic states, 7 runs (64 to 119 atoms): 26 to 616 s each on 16 vCPUs (AMD EPYC).", "r²SCAN+rVV10 single point on a slab in our DFT code, with a search for lower electronic states, 6 runs (64 to 119 atoms): 130 to 314 s each on 16 vCPUs (AMD EPYC).", "optB88-vdW single point on a slab in our DFT code, with a search for lower electronic states, 6 runs (64 to 119 atoms): 62 to 128 s each on 16 vCPUs (AMD EPYC).", "RPBE single point on a slab in our DFT code, with a search for lower electronic states, 6 runs (64 to 119 atoms): 35 to 95 s each on 16 vCPUs (AMD EPYC)."]}